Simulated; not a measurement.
{"formula": "Sc2Pt4GaAl", "space_group": "P-3m1", "property": "surface energy and work function", "of": {"face": "(0 0 0 1)", "terminations": ["half a plane of Pt, with Ga at 0.79 Å beneath it as cut", "half a plane of Pt, with Sc at 1.38 Å, Pt at 2.79 Å and Al at 3.57 Å beneath it as cut"]}, "method": {"name": "r²SCAN on a slab", "program": "dft", "known_error": "In our r²SCAN tests, work functions were 0.2 eV too low on average and up to 0.7 (37 faces of 16 crystals), and five elements' mean surface energies within 21% of measurement; compounds' are untested."}, "notes": ["The surface stress is rough: in our test on one face of a metal, it went from 0.8 to 1.9 N/m with the mesh and the thickness.", "The cut leaves half of one plane on each side, and a face that ends in a whole plane can have very different values.", "The slab's two sides differ, so its energy and stress are their means, and any pair of numbers is in the order of the terminations.", "The slab is bare and stoichiometric. A learned potential (PET-OMat) chose its cut and starting positions, from which r²SCAN relaxed it, with its middle held. A reconstruction may have been missed, and no other thickness was tried.", "The values leave out spin–orbit coupling."], "structure": {"cell": {"a": 4.247, "c": 8.71}, "sites": [["Sc", "2d", "1/3", "2/3", 0.2489], ["Pt", "2d", "1/3", "2/3", 0.5886], ["Pt", "2d", "1/3", "2/3", 0.9096], ["Ga", "1a", 0, 0, 0], ["Al", "1b", 0, 0, 0.5]], "relaxed_in": "r²SCAN", "starting_structure": "a calculated one from the Open Quantum Materials Database", "slab": {"atoms": 32, "thickness_A": 17.4, "surface_cell": {"a": 4.25, "b": 7.36, "gamma": 90.0}}}, "values": {"mean_surface_energy_J_per_m2": 1.58, "work_function_eV": [4.65, 3.76], "mean_tensile_surface_stress_averaged_over_directions_N_per_m": 1.2, "outer_atoms_move_out_from_slab_middle_A": [{"Pt": -0.37}, {"Pt": -0.19}]}, "ground_state": {"method": "r²SCAN", "program": "dft", "energy_above_hull_meV_per_atom": 15, "magnetic_order": "none"}, "notes_on_the_results": {"notes": ["The cut breaks 19.2 Sc–Ga (3.27 Å), 19.2 Sc–Pt (2.81 to 2.96 Å), 12.8 Pt–Pt (2.80 to 2.91 Å) and 9.6 Pt–Ga (2.58 Å) bonds per nm², for the two new faces together.", "Another cut of this face gives 1.61 J/m², as the mean of its two sides."]}, "run_times": {"this_property": ["The learned potential PET-OMat, first guess at the structure, which DFT may not use (8 atoms): 6 s on 4 vCPUs (Intel Xeon).", "The learned potential PET-OMat, screening and relaxations of candidate slabs, 4 runs (at most 112 atoms): from 23 s (1 face) to 3.9 min (12 faces) on 16 vCPUs, summing to 6.2 min.", "r²SCAN relaxation in a fixed cell, 7 runs (cell with vacuum): from 23 s (16 atoms, 81 k-points, 4 steps) to 3.4 min (48 atoms, 25 k-points, 5 steps) on 16 vCPUs, summing to 12 min.", "r²SCAN single point, 13 runs: from 10 s (16 atoms, 169 k-points, cell with vacuum) to 3.2 min (48 atoms, 52 k-points, cell with vacuum) on 16 vCPUs, summing to 16 min.", "r²SCAN single point (8 atoms, 1,352 k-points): 31 s on 4 vCPUs (Intel Xeon).", "Together these used 9.3 vCPU-hours.", "These runs were for 7 cuts of its faces together."]}}